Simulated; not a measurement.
{"formula": "Ba6P2NS", "space_group": "P2_1/c", "property": "magnetic ground state among collinear orders", "method": {"name": "r²SCAN+rVV10", "program": "dft", "known_error": "On metals with no moment on V to Ni or in an f shell in our tests, it told rightly whether a magnet has a net moment or is an antiferromagnet in 4 of 7, gave moments to 7 of 18 that have no magnetic order, and made weak magnets' moments several times too large. Its competing phases and elements may have used any of our builds. Put on one zero, their energies agreed within 0.13 meV per atom in nine of ten, but about one magnetic run in fifty ended in another state."}, "notes": ["The moments are spins alone, and a site's is that within a sphere whose radius is about 0.4 of its atom's shortest bond.", "A label such as Ba3 counts that element's sites, in the structure's order.", "The polarisation is averaged over about 0.1 eV."], "caution": "Some of these results are doubtful; see the notes after them.", "structure": {"cell": {"a": 7.356, "b": 8.342, "c": 13.063, "beta": 124.1}, "sites": [["Ba", "4e", 0.0986, 0.2047, 0.4348], ["Ba", "4e", 0.2348, 0.6733, 0.434], ["Ba", "4e", 0.3656, 0.0473, 0.233], ["P", "4e", 0.2023, 0.0975, 0.7479], ["N", "2a", 0, 0, 0], ["S", "2d", 0.5, 0, 0.5]], "relaxed_in": "r²SCAN+rVV10", "starting_structure": "a calculated one from the Alexandria database"}, "values": {"magnetic_order": "ferromagnetic", "kind_of_order_is_decided_in_this_method": false, "net_moment_μB_per_formula_unit": 0.99, "magnetisation_T": 0.035, "site_moments_μB": {"Ba3": 0.03}, "spin_polarisation_at_fermi_level_percent": 89, "list_of_orders": [{"order": "parallel spins", "energy_meV_per_magnetic_atom": 0}, {"order": "no moments", "energy_meV_per_magnetic_atom": 13.3}]}, "ground_state": {"method": "r²SCAN+rVV10", "program": "dft", "energy_above_hull_meV_per_atom": 84}, "notes_on_the_results": {"notes": ["By their coarse meshes of k-points, the list's energies can be several meV off.", "The magnetic order is undecided, since a rougher run with opposed spins, which are slight within the atomic spheres, ended near or below parallel spins and wasn't followed up. The values are for the lowest of the other states. DFT often gives a metal weak moments that the real one lacks, so this one's may not be real.", "No state is clearly lower than this one, of those found from seven collinear starts. The list's distances and energies, per magnetic atom, are from rougher runs with fewer k-points, on the structure relaxed from parallel spins. With the full k-points, and relaxed only where that promised a gain, the best other state lies 13.4 meV per magnetic atom higher. Most of the moment lies outside the spheres of the atoms that count as magnetic, so these energies aren't couplings between those atoms' spins. One rougher run, whose opposed spins are slight within the atomic spheres, ended 1.7 meV per magnetic atom above parallel spins, and isn't counted among the other states. So parallel spins may lead by less or not at all. The atoms that count as magnetic here are 2/3 of the Ba.", "It isn't a half-metal: the minority spin has a gap of 1.31 eV, but the Fermi level lies 0.14 eV above it."]}}